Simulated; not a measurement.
{"formula": "RbLi2As", "space_group": "Pmmn", "property": "spin–orbit splittings at the band edges", "method": {"name": "r²SCAN with spin–orbit coupling", "program": "dft", "known_error": "In our tests on 11 semiconductors with no atom heavier than tellurium, r²SCAN's split-off energies were typically 5% under the measured ones (in Carrier and Wei, arXiv:cond-mat/0403409), while its gaps are usually too narrow, and its spin splittings have had only one test against measurement (Sakano et al., arXiv:1205.3005)."}, "notes": ["The bands, and so the gap, were made self-consistent with spin–orbit coupling, with no atom moved.", "The crystal has an inversion, which with time reversal keeps every level twofold, so no band's spins are split."], "caution": "The crystal's structure or ground state is in some doubt; see the notes after the results.", "structure": {"origin_choice": 2, "cell": {"a": 4.452, "b": 6.875, "c": 6.432}, "sites": [["Rb", "2a", 0.25, 0.25, 0.0981], ["Li", "4e", 0.25, 0.0601, 0.5875], ["As", "2b", 0.25, 0.75, 0.3567]], "relaxed_in": "r²SCAN+rVV10", "starting_structure": "a calculated one, made by putting other elements into a structure from the Materials Project or the Crystallography Open Database and relaxing it with the learned potential PET-OMat"}, "values": {"r²SCAN_gap_without_the_coupling_eV": 1.11, "r²SCAN_gap_with_the_coupling_eV": 1.1, "valence_top_at": "Γ", "conduction_bottom_at": "Γ", "valence_spin_splitting_meV": 0, "valence_spin_splitting_coefficient_α_eV_Å": 0, "conduction_spin_splitting_meV": 0, "conduction_spin_splitting_coefficient_α_eV_Å": 0}, "ground_state": {"method": "r²SCAN+rVV10", "program": "dft", "energy_above_hull_meV_per_atom": 0, "magnetic_order": "none"}, "notes_on_the_results": {"notes": ["Without the coupling, neither edge is a threefold level that lies clear of the other bands, so no split-off energy is given.", "The remaining notes are on the crystal's structure and ground state.", "At its size, the gap in r²SCAN+rVV10 is typically 20 to 40% too narrow, by our tests, and can be under half the real one."]}, "run_times": {"this_property": ["r²SCAN single point, 2 runs (8 atoms): 7 s (48 k-points) and 11 s (192 k-points) on 4 vCPUs (Intel Xeon).", "r²SCAN single point with band energies, 2 runs (8 atoms, 48 k-points): 6 s (bands at 4 k-points) and 13 s (bands at 87 k-points) on 4 vCPUs (Intel Xeon).", "r²SCAN+SOC single point with band energies (8 atoms, 48 k-points, with a search for the band edges over many further k-points): 9 s on 16 vCPUs (Intel Xeon).", "Together these used 4.9 vCPU-minutes."]}}